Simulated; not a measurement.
{"formula": "LaCo2Zn2", "space_group": "C2/m", "property": "magnetocrystalline anisotropy and orbital moments", "method": {"name": "r²SCAN with spin–orbit coupling, in the projected form, by second variation, summed by tetrahedra", "program": "dft", "known_error": "On 20 ferromagnetic metals in our tests, given their measured structures and orders, it had the measured easy direction for 16 and the anisotropy constant within a factor of two for 10, but another order can reverse its sign. r²SCAN has no unique form for spins that can tilt. On 60 random magnets with small cells, in the DFT code but with smearing, older PAW data and coarser k-meshes, the spin–orbit part in its multicollinear form, which we trust less, differed from the projected form's by a median of 21%, and had the other sign for 6. In the projected form, second variation came within 10% of self-consistent runs for 56 of the 58 of those that had both."}, "notes": ["The anisotropy is for 0 K, and includes the dipolar energy. We haven't tested the orbital moments against measurements.", "The remaining notes are on the crystal's structure and ground state.", "r²SCAN puts the magnetic metals Cr, Fe and Co too low in energy beside many of their compounds, so one that has been made can seem unstable, most of all where that element is among its competing phases.", "r²SCAN can give a metal moments that are too large, or that the real one lacks, and can choose the wrong order."], "values": {"anisotropy_constant_MJ_per_m3": 0.39, "anisotropy_energy_meV_per_magnetic_atom": 0.11, "easy_axis": "[1 0 −0.28]", "hard_axis": "[0.18 0 1]", "direction_is_clear_of_the_k_point_error": true, "orbital_moments_μB": {"spins along [1 0 −0.28]": {"Co": 0.067, "Zn": -0.002}, "spins along b": {"Co": 0.067, "Zn": -0.002}}}, "structure": {"cell": {"a": 10.088, "b": 3.981, "c": 4.737, "beta": 104.99}, "sites": [["La", "2a", 0, 0, 0], ["Co", "4i", 0.261, 0, 0.8951], ["Zn", "4i", 0.3292, 0, 0.4316]], "relaxed_in": "r²SCAN", "starting_structure": "a calculated one from the Alexandria database"}, "ground_state": {"method": "r²SCAN", "program": "dft", "energy_above_hull_meV_per_atom": 157, "magnetic_order": "antiferromagnetic"}, "notes_on_the_results": {"notes": ["In the calculated order, spins are parallel out to 4.19 Å, and opposed in all of the Co–Co pairs at 4.66 Å and in none at 4.74 Å. The real crystal's pattern can be another.", "Spin–orbit coupling is added to the collinear state by second variation. In r²SCAN the spin moments within atomic spheres are Co ±1.44, Zn ±0.04 μB.", "The easiest direction is [1 0 −0.28]. Spins along b cost 0.113 meV per magnetic atom more, and along [0.18 0 1], the hardest, 0.126. The barrier between the first two is K = 0.393 MJ/m³, to within about 0.017 from the k-points and how they are summed.", "In meV per magnetic atom, the energy along b less that along [1 0 −0.28] is made of +0.138 from spin–orbit coupling in second variation with smearing, +0.002 from removing the smearing and −0.027 from the dipolar fields between the atoms (without a sample's shape). Half the change in each element's spin–orbit energy is La +0.038, Co +0.118, Zn −0.020. That splits what two elements cause together equally between them, and would add up to the first part if second order were exact.", "Orbital moments are means over a site's atoms, projected on orthogonalised (Löwdin) atomic orbitals, in second variation, and positive where parallel to the atom's spin.", "The dipolar part is summed over the spin density of the run without spin–orbit coupling. It leaves out each atom's field on itself, taking an atom to be all the points that lie nearest to it. With touching spheres as the atoms, it would be −0.028 meV per magnetic atom, in place of −0.027.", "In its projected form, r²SCAN sees the spin density only along the direction that is being tested, so a tilt of the spins away from that direction has no exchange field.", "The finest k-mesh has 1,728 points. The directions' energies are summed on it by tetrahedra, which have no smearing but converge more slowly with the k-mesh. The density, the spin and orbital moments and the elements' shares have a Gaussian smearing of 0.1 eV. The PAW data and the cutoff, of 561 eV, are the defaults of the DFT code."]}, "run_times": {"this_property": ["r²SCAN single point (10 atoms, 216 k-points, spin-polarised): 30 s on 8 vCPUs (Intel Xeon).", "NumPy and SciPy, dipolar sum over the spin density: 6 s on 8 vCPUs (Intel Xeon).", "r²SCAN single point with force-theorem magnetic anisotropy, continued from the converged state (10 atoms, 216 k-points, 1,728-point k-mesh for the non-self-consistent bands, spin-polarised): 7.3 min on 8 vCPUs (Intel Xeon).", "Together these used 63 vCPU-minutes."]}}